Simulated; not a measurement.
{"formula": "Pd3BiP", "space_group": "Imma", "property": "relaxed structure and formation energy", "method": {"name": "r²SCAN", "program": "dft", "known_error": "On compounds other than oxides and halides in our tests, it missed measured formation enthalpies by 0.06 eV per atom and volumes by 1.6% on average. Its competing phases and elements may have used any of our builds. Put on one zero, their energies agreed within 0.13 meV per atom in nine of ten, but about one magnetic run in fifty ended in another state."}, "notes": ["A learned potential took the relaxation's first steps, and DFT finished it. No distortion of lower symmetry was looked for, except any that an order of spins or orbitals brings, so the crystal may be unstable against one.", "The values with spin–orbit coupling rest on a further run, with no atom moved. All the others leave it out. In our tests on four compounds of Pb, formation energies lay 0.12 eV per atom below measured enthalpies on average without the coupling, and 0.03 below with it.", "The hull is built from a list of measured and predicted phases of these elements, in the same method. Most of those were relaxed by a learned potential and then loosely by DFT, which in a few left the potential's cell as it was.", "In our tests the cohesive energies of 22 transition metals missed by 0.4 eV per atom on average, and a compound carries its elements' errors in proportion.", "Without spin–orbit coupling, which lowers free atoms of Tl, Pb, Bi and Po, the cohesive energy is too high.", "The states at the Fermi level are averaged over about 0.1 eV.", "A label such as Pd1 counts that element's sites, in the structure's order.", "Our list of phases has no other structure of this formula, so none was compared."], "structure": {"cell": {"a": 5.96, "b": 9.44, "c": 6.633}, "sites": [["Pd", "4e", 0, 0.25, 0.0249], ["Pd", "8g", 0.25, 0.5739, 0.25], ["Bi", "4e", 0, 0.25, 0.4655], ["P", "4a", 0, 0, 0]], "relaxed_in": "r²SCAN", "before_relaxation": {"source": "a calculated one from the Alexandria database", "space_group": "Imma", "cell": {"a": 6.09, "b": 9.446, "c": 6.629}, "sites": [["Pd", "4e", 0, 0.25, 0.0171], ["Pd", "8g", 0.25, 0.5679, 0.25], ["Bi", "4e", 0, 0.25, 0.4631], ["P", "4a", 0, 0, 0]]}}, "values": {"formation_energy_eV_per_atom": -0.336, "energy_above_hull_meV_per_atom": 87, "cohesive_energy_eV_per_atom": 3.93, "band_gap_eV": 0.0, "states_at_fermi_level_per_eV_per_atom": 0.35, "unenhanced_sommerfeld_coefficient_mJ_per_K2_per_mol_of_atoms": 0.83, "density_g_per_cm3": 9.95, "volume_Å3_per_atom": 18.66, "magnetic_order": "none", "formation_energy_with_spin_orbit_eV_per_atom": -0.305, "band_gap_with_spin_orbit_eV": 0.0, "states_at_fermi_level_with_spin_orbit_per_eV_per_atom": 0.4, "dimensions_of_bonding": 3, "is_polar": false, "nearest_neighbours_Å": {"Pd–P": 2.34, "Pd–Bi": 2.92}, "neighbours": {"Pd1": "2 P at 2.37 Å (172° apart), 4 Pd at 2.88 Å and 3 Bi (1 at 2.92 and 2 at 2.98 Å)", "Pd2": "2 P at 2.34 Å (145° apart), 5 Pd (2 at 2.88, 2 at 2.98 and 1 at 3.32 Å) and 4 Bi (2 at 2.92 and 2 at 3.69 Å) [2 more Pd at 3.60 Å]", "Bi": "12 Pd (7 at 2.92 to 2.98 and 5 at 3.69 to 3.71 Å)", "P": "6 Pd (4 at 2.34 and 2 at 2.37 Å) [PPd₆ octahedron, angles 76 to 104°]"}, "lowest_mixture_of_other_formulas": [{"formula": "Pd3P", "space_group": "Pnma", "share_of_atoms": 0.48, "formation_energy_eV_per_atom": -0.509, "structure_is_from": "the Materials Project"}, {"formula": "PdBi", "space_group": "P6_3/mmc", "share_of_atoms": 0.4, "formation_energy_eV_per_atom": -0.298, "structure_is_from": "the Materials Project"}, {"formula": "PdP2", "space_group": "C2/c", "share_of_atoms": 0.12, "formation_energy_eV_per_atom": -0.497, "structure_is_from": "the Materials Project"}], "energy_above_that_mixture_meV_per_atom": 87}, "notes_on_the_results": {"notes": ["The formation energy is relative to fcc Pd (ferromagnetic in r²SCAN, unlike the real metal; the moments lower that metal by about 10 meV per Pd atom), rhombohedral Bi and black P (measured enthalpies usually start from red P or else from white P, which lies higher).", "No lower state came from starting with parallel spins."]}, "run_times": {"relaxation_and_ground_state": ["The learned potential PET-MAD, first guess at the structure, which DFT may not use (10 atoms): 10 s on 4 vCPUs (AMD EPYC).", "r²SCAN single point, 5 runs (10 atoms): from 18 s (192 k-points, light settings) to 32 s (192 k-points, spin-polarised, light settings) on 4 vCPUs (Intel Xeon), summing to 2.2 min.", "r²SCAN relaxation, 2 runs (10 atoms): 12 s (192 k-points, 5 steps) and 16 s (576 k-points, 4 steps) on 16 vCPUs (Intel Xeon).", "r²SCAN single point with band energies (10 atoms, 288 k-points, bands at 195 k-points): 20 s on 16 vCPUs (Intel Xeon).", "r²SCAN single point with density of states (10 atoms, 5×5×5 k-mesh, 10×10×10 k-mesh for the density of states): 16 s on 16 vCPUs (Intel Xeon).", "r²SCAN+SOC single point with density of states (10 atoms, 5×5×5 k-mesh, 10×10×10 k-mesh for the density of states): 43 s on 16 vCPUs (Intel Xeon).", "Together these used 38 vCPU-minutes."]}}